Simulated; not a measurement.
{"formula": "Ba2NdSbO6", "space_group": "R-3", "property": "relaxed structure and formation energy", "method": {"name": "r²SCAN", "program": "our DFT code", "known_error": "On compounds of trivalent lanthanides with 4f in the core in our tests, it missed measured volumes by 1.5% and five formation enthalpies by 0.1 eV per atom on average. Its competing phases and elements may have used any of our builds. Put on one zero, their energies agreed within 0.13 meV per atom in nine of ten, but about one magnetic run in fifty ended in another state."}, "notes": ["A learned potential took the relaxation's first steps, and DFT finished it. No distortion of lower symmetry was looked for, except any that an order of spins or orbitals brings, so the crystal may be unstable against one.", "The values with spin–orbit coupling rest on a further run, with no atom moved. All the others leave it out.", "The hull is built from a list of measured and predicted phases of these elements, in the same method. Most of those were relaxed by a learned potential and then loosely by DFT, which in a few left the potential's cell as it was.", "The formation energy is relative to bcc Ba, double hcp Nd, rhombohedral Sb and O₂ molecules.", "Nd is calculated as trivalent, with its 4f electrons held in the core, so their moment and levels are left out. Its PAW file is pslibrary's, regenerated with an added f projector that was set by agreement with VASP.", "Holding 4f in the core leaves false steps in formation energy from one lanthanide to the next. In our tests against measurement, and relative to La₂O₃, the sesquioxides in plain r²SCAN are bound too weakly by 0.4 eV for each Pr, 0.25 for Nd and 0.1 for Sm, and too strongly by up to 0.1 for Tb to Er and 0.2 for Tm. Gd's and Lu's, with 4f in the valence, are 0.15 and 0.2 too weak on that scale. The steps are smaller in alloys. The energy above the hull mostly cancels these steps. A frozen 4f shell overstates the lanthanides' contraction. In our r²SCAN tests against measured cells, insulators' volumes were typically 2% too large with Pr or Nd and 1 to 2% too small with Dy to Tm, against 0.5% too large with Y, La or Lu.", "The gap in r²SCAN is usually too narrow, but the 4f levels that are left out, above all Pr's and Tb's, can really lie inside a wide gap, and make the real one narrower still.", "Its values with spin–orbit coupling are our DFT code's without it, plus the changes that VASP finds in r²SCAN, since our DFT code can't add it with our PAW files that hold 4f electrons in the core."], "caution": "Some of these results are doubtful; see the notes after them.", "values": {"formation_energy_eV_per_atom": -2.856, "energy_above_hull_meV_per_atom": 0, "band_gap_eV": 4.8, "gap_is_direct": false, "least_direct_gap_eV": 4.82, "density_g_per_cm3": 6.68, "volume_Å3_per_atom": 15.83, "magnetic_order_without_4f_moments": "none", "formation_energy_with_spin_orbit_eV_per_atom": -2.849, "band_gap_with_spin_orbit_eV": 4.8, "least_direct_gap_with_spin_orbit_eV": 4.82, "dimensions_of_bonding": 3, "is_polar": false, "nearest_neighbours_Å": {"Sb–O": 2.0, "Nd–O": 2.33, "Ba–O": 2.8}, "neighbours": {"Ba": "12 O at 2.80 to 3.30 Å [BaO₁₂ cuboctahedron]", "Nd": "6 O at 2.33 Å [NdO₆ octahedron]", "Sb": "6 O at 2.00 Å [SbO₆ octahedron]", "O": "1 Sb at 2.00 Å, 1 Nd at 2.33 Å and 4 Ba at 2.80 to 3.30 Å"}, "shortest_distances_of_other_pairs_Å": {"Ba–Sb": 3.69, "Ba–Nd": 3.71}, "lowest_mixture_of_other_formulas": [{"formula": "Ba4Sb2O9", "space_group": "P6_3/m", "share_of_atoms": 0.75, "formation_energy_eV_per_atom": -2.485, "structure_is_by_analogy": true}, {"formula": "Nd2O3", "space_group": "Ia-3", "share_of_atoms": 0.25, "formation_energy_eV_per_atom": -3.616, "structure_is_from": "the Materials Project"}], "energy_above_that_mixture_meV_per_atom": -89}, "measured": ["Measured on Ba2NdSbO6 (Fm-3m): volume 15.59 Å³/atom (diffraction)."], "structure": {"cell": {"a": 6.087, "c": 14.798}, "sites": [["Ba", "6c", 0, 0, 0.251], ["Nd", "3a", 0, 0, 0], ["Sb", "3b", 0, 0, 0.5], ["O", "18f", 0.0273, 0.4727, 0.2443]], "relaxed_in": "r²SCAN", "before_relaxation": {"source": "a calculated one from the Materials Project", "space_group": "R-3", "cell": {"a": 6.142, "c": 14.944}, "sites": [["Ba", "6c", 0, 0, 0.2509], ["Nd", "3a", 0, 0, 0], ["Sb", "3b", 0, 0, 0.5], ["O", "18f", 0.0255, 0.4736, 0.2446]]}}, "notes_on_the_results": {"notes": ["Through its 12 O, Ba shares faces with 6 Ba, 4 Nd and 4 Sb, and corners with 12 Ba. Through its 6 O, Nd shares faces with 8 Ba, and corners with 6 Sb. Through its 6 O, Sb shares faces with 8 Ba, and corners with 6 Nd.", "Another structure of this formula, one from the Materials Project in space group Fm-3m, lies 5 meV per atom above the crystal, which counts as a tie, and has nearly the same volume.", "Not all of this formula's structures in our list were calculated, and another may lie nearer to the crystal in energy than the one that is 5 meV per atom higher.", "The relaxed crystal is itself among the listed phases, one from the Materials Project, and the Materials Project or the COD lists a sample in its space group.", "No moments survive from a start with parallel spins.", "The band gap is indirect, from the zone-boundary point k = (0, 0.5, 1) to Γ. The least direct gap lies at the zone-boundary point k = (0, 0.5, 1). Here k is in the reciprocal axes of the conventional cell.", "In VASP's r²SCAN, the gap with spin–orbit coupling is 4.79 eV, against 4.79 eV without it."]}, "run_times": {"relaxation_and_ground_state": ["The learned potential PET-OMat, first guess at the structure, which DFT may not use (10 atoms): 6 s on 4 vCPUs (AMD EPYC).", "Our DFT code, r²SCAN single point, 2 runs (10 atoms): 9 s (4×4×4 k-mesh, spin-polarised) and 10 s (6×6×6 k-mesh) on 4 vCPUs (AMD EPYC).", "Our DFT code, r²SCAN relaxation (10 atoms, 4×4×4 k-mesh, 6 steps): 12 s on 4 vCPUs (AMD EPYC).", "Our DFT code, r²SCAN single point with band energies, 2 runs (10 atoms, 4×4×4 k-mesh): 8 s (bands at 27 k-points) and 17 s (bands at 80 k-points) on 4 vCPUs (AMD EPYC)."]}}